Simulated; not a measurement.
{"formula": "NaCuZrS3", "space_group": "Cmcm", "property": "band gap", "method": {"name": "HSE06, without phonons or spin–orbit coupling, but for the values that name the coupling", "program": "dft", "known_error": "In our tests on nine compounds of Cu with an early transition metal, HSE06 was usually too wide, by 0.3 eV on average, and in two such oxides of Ag it was within 0.25."}, "notes": ["Coordinates of k are in the reciprocal axes of the conventional cell."], "values": {"band_gap_eV": 1.4, "gap_type": "indirect, but nearly direct", "valence_top_at": "Γ", "conduction_bottom_at": "zone-boundary point k = (0, 1, 0)", "least_direct_gap_eV": 1.43, "least_direct_gap_at": "zone-boundary point k = (0, 1, 0)", "band_gap_with_spin_orbit_eV": 1.4}, "measured": ["Measured: band gap 1.4 eV (powder, diffuse reflectance)."], "structure": {"cell": {"a": 3.704, "b": 12.969, "c": 9.782}, "sites": [["Na", "4c", 0, 0.2501, 0.25], ["Cu", "4c", 0, 0.5302, 0.25], ["Zr", "4a", 0, 0, 0], ["S", "4c", 0, 0.9229, 0.25], ["S", "8f", 0, 0.3693, 0.5604]], "relaxed_in": "r²SCAN", "starting_structure": "a calculated one from the Materials Project"}, "ground_state": {"method": "r²SCAN", "program": "dft", "energy_above_hull_meV_per_atom": 0, "band_gap_eV": 0.79, "magnetic_order": "none"}, "notes_on_the_results": {"notes": ["Spin–orbit coupling doesn't change the gap in r²SCAN on this structure, and so is taken not to change HSE06's."]}, "run_times": {"this_property": ["HSE06 single point with band energies (12 atoms, 96 k-points, bands at 1 k-point): 29 s on 16 vCPUs (AMD EPYC).", "r²SCAN+SOC single point with band energies (12 atoms, 80 k-points, with a search for the band edges over many further k-points): 11 s on 16 vCPUs (AMD EPYC).", "Together these used 11 vCPU-minutes.", "Of these, the runs added for a study of the band edges with spin–orbit coupling (methods run: r²SCAN+SOC) used 2.9 vCPU-minutes.", "A calculation may also rest on runs that weren't added for it."]}}